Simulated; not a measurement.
{"formula": "Li2AgPtCl8", "space_group": "P-1", "property": "relaxed structure and formation energy", "method": {"name": "r²SCAN", "program": "dft", "known_error": "On oxides and halides in our tests, it missed measured formation enthalpies by 0.07 eV per atom and volumes by 1% on average. Its competing phases and elements may have used any of our builds. Put on one zero, their energies agreed within 0.13 meV per atom in nine of ten, but about one magnetic run in fifty ended in another state."}, "notes": ["A learned potential took the relaxation's first steps, and DFT finished it. No distortion of lower symmetry was looked for, except any that an order of spins or orbitals brings, so the crystal may be unstable against one.", "The values with spin–orbit coupling rest on a further run, with no atom moved and the spins started along c. All the others leave it out.", "The hull is built from a list of measured and predicted phases of these elements, in the same method. Most of those were relaxed by a learned potential and then loosely by DFT, which in a few left the potential's cell as it was.", "In our tests the cohesive energies of 22 transition metals missed by 0.4 eV per atom on average, and a compound carries its elements' errors in proportion.", "A label such as Cl1 counts that element's sites, in the structure's order.", "The formation energy is relative to bcc Li, fcc Ag, fcc Pt and Cl₂ molecules.", "Our list of phases has no other structure of this formula, so none was compared.", "Its gap is called direct or indirect in the zone of the magnetic cell, which is twice as large as the crystal's primitive cell and folds its bands.", "r²SCAN can choose the wrong magnetic order, or give one to a crystal that really has none."], "caution": "Some of these results are doubtful; see the notes after them.", "structure": {"cell": {"a": 6.066, "b": 6.326, "c": 7.669, "alpha": 83.43, "beta": 81.71, "gamma": 77.76}, "sites": [["Li", "2i", 0.4326, 0.4456, 0.2537], ["Ag", "1a", 0, 0, 0], ["Pt", "1b", 0, 0, 0.5], ["Cl", "2i", 0.1802, 0.1373, 0.6969], ["Cl", "2i", 0.2256, 0.1449, 0.2632], ["Cl", "2i", 0.2707, 0.6752, 0.5105], ["Cl", "2i", 0.2936, 0.6759, 0.9988]], "relaxed_in": "r²SCAN", "before_relaxation": {"source": "a calculated one from the Alexandria database", "space_group": "P-1", "cell": {"a": 6.257, "b": 6.448, "c": 7.79, "alpha": 81.91, "beta": 80.46, "gamma": 75.67}, "sites": [["Li", "2i", 0.4235, 0.4378, 0.2571], ["Ag", "1a", 0, 0, 0], ["Pt", "1b", 0, 0, 0.5], ["Cl", "2i", 0.1688, 0.1353, 0.6922], ["Cl", "2i", 0.2189, 0.1465, 0.2612], ["Cl", "2i", 0.276, 0.6749, 0.512], ["Cl", "2i", 0.3041, 0.6787, 0.9996]]}}, "values": {"formation_energy_eV_per_atom": -1.064, "energy_above_hull_meV_per_atom": 56, "cohesive_energy_eV_per_atom": 2.9, "band_gap_eV": 0.4, "gap_is_direct": false, "least_direct_gap_eV": 0.45, "density_g_per_cm3": 3.52, "volume_Å3_per_atom": 23.63, "magnetic_order": "antiferromagnetic", "kind_of_order_is_decided_in_this_method": true, "net_moment_μB_per_formula_unit": 0.0, "formation_energy_with_spin_orbit_eV_per_atom": -1.069, "band_gap_with_spin_orbit_eV": 0.4, "dimensions_of_bonding": 3, "is_polar": false, "nearest_neighbours_Å": {"Pt–Cl": 2.33, "Ag–Cl": 2.41, "Li–Cl": 2.44}, "neighbours": {"Li": "5 Cl at 2.44 to 2.67 Å [distorted LiCl₅ square pyramid]", "Ag": "6 Cl (2 at 2.41, 2 at 2.56 and 2 at 2.92 Å) [AgCl₆ octahedron, uneven bonds, angles 74 to 106°]", "Pt": "6 Cl (4 at 2.33 and 2 at 2.34 Å) [PtCl₆ octahedron]", "Cl1": "1 Pt at 2.33 Å and 1 Ag at 2.56 Å (Pt–Cl–Ag 103°)", "Cl2": "1 Pt at 2.33 Å, 1 Li at 2.48 Å and 1 Ag at 2.92 Å", "Cl3": "1 Pt at 2.34 Å and 2 Li at 2.54 and 2.67 Å", "Cl4": "1 Ag at 2.41 Å and 2 Li at 2.44 Å"}, "shortest_distances_of_other_pairs_Å": {"Ag–Pt": 3.83, "Li–Li": 3.87}, "lowest_mixture_of_other_formulas": [{"formula": "Li2PtCl6", "space_group": "R-3", "share_of_atoms": 0.75, "formation_energy_eV_per_atom": -1.317, "structure_is_from": "our own calculations"}, {"formula": "Ag3Cl5", "space_group": "C2/m", "share_of_atoms": 0.222, "formation_energy_eV_per_atom": -0.584, "structure_is_by_analogy": true}, {"formula": "Cl2", "space_group": "Cmce", "share_of_atoms": 0.028, "formation_energy_eV_per_atom": -0.108, "structure_is_from": "the Materials Project"}], "energy_above_that_mixture_meV_per_atom": 56}, "notes_on_the_results": {"notes": ["Through its 5 Cl, Li shares edges with 2 Li, and corners with 3 Ag and 3 Pt. Through its 6 Cl, Ag shares edges with 2 Pt, and corners with 6 Li. Through its 6 Cl, Pt shares edges with 2 Ag, and corners with 6 Li.", "Against the structure on which the magnetic orders were first compared, the lowest one's relaxation shifts atoms by up to 0.06 Å.", "In r²SCAN, a gap as narrow as this crystal's is often half the real one, or less."]}, "run_times": {"relaxation_and_ground_state": ["The learned potential PET-MAD, first guess at the structure, which DFT may not use (12 atoms): 14 s on 4 vCPUs (Intel Xeon).", "r²SCAN single point (12 atoms, 40 k-points, spin-polarised): 33 s on 4 vCPUs (Intel Xeon).", "r²SCAN single point, 15 runs: from 4 s (12 atoms, 120 k-points, light settings) to 62 s (24 atoms, 160 k-points, spin-polarised) on 16 vCPUs, summing to 4.8 min.", "r²SCAN relaxation, 2 runs (6 steps): 25 s (12 atoms, 144 k-points) and 33 s (24 atoms, 40 k-points, spin-polarised) on 16 vCPUs (Intel Xeon).", "r²SCAN single point with band energies, 3 runs (24 atoms, spin-polarised): from 27 s (24 k-points, bands at 14 k-points) to 2.1 min (160 k-points, bands at 143 k-points) on 16 vCPUs (Intel Xeon), summing to 3.5 min.", "r²SCAN+SOC single point with band energies (24 atoms, 24 k-points, bands at 14 k-points): 78 s on 16 vCPUs (Intel Xeon).", "Together these used 2.9 vCPU-hours."]}}